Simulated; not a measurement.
{"formula": "BiGaCl4", "space_group": "C2/c", "property": "effective masses", "method": {"name": "r²SCAN+rVV10 without spin–orbit coupling or phonons, as the bare bands' conductivity masses, averaged over each edge's carriers at 300 K", "program": "The DFT code and BoltzTraP2 26.3.1"}, "notes": ["A carrier's mass is the harmonic mean over directions.", "The distance to the next band is the least at one k-point, among the states within 0.1 eV of the edge.", "A density-of-states mass gives the effective density of states at 300 K, and can lie under the conductivity mass where a band isn't parabolic.", "Spin–orbit coupling on its heavy atoms can change the masses markedly.", "Coordinates of k are in the reciprocal axes of the conventional cell.", "The remaining notes are on the crystal's structure and ground state.", "Without spin–orbit coupling, the gap in r²SCAN+rVV10 of a compound of Pb, Bi or Po can be far wider than the real one, as it is in PbTe and Bi₂Te₃.", "With spin–orbit coupling a gap in r²SCAN+rVV10 is usually too narrow, so it needn't be nearer the real one than the gap without."], "caution": "Some of these results are doubtful; see the notes after them.", "values": {"electron_mass_mₑ": 0.81, "electron_masses_by_direction_mₑ": {"along b": 0.49, "at 14° from c": 0.84, "at 14° from the normal to the bc plane": 2.2}, "electron_density_of_states_mass_mₑ": 1.0, "effective_density_of_conduction_states_at_300_K_per_cm3": 2.6e+19, "conduction_bottom_at": "zone-boundary point k = (0, 1, 0)", "distance_to_the_next_conduction_band_eV": 0.01, "hole_mass_mₑ": 4.1, "hole_masses_by_direction_mₑ": {"at 3° from the normal to the bc plane": 3.2, "along b": 4.2, "at 3° from c": 5.2}, "hole_density_of_states_mass_mₑ": 3.4, "effective_density_of_valence_states_at_300_K_per_cm3": 1.5e+20, "valence_top_at": "Γ", "distance_to_the_next_valence_band_eV": 0.02}, "structure": {"cell": {"a": 7.603, "b": 17.119, "c": 6.53, "beta": 117.58}, "sites": [["Ga", "4e", 0, 0.191, 0.25], ["Bi", "4e", 0, 0.4284, 0.25], ["Cl", "8f", 0.2294, 0.4477, 0.7145], ["Cl", "8f", 0.2365, 0.3193, 0.228]], "relaxed_in": "r²SCAN+rVV10", "starting_structure": "a guess, made by putting other elements into a known structure and scaling its cell"}, "ground_state": {"method": "r²SCAN+rVV10", "program": "dft", "energy_above_hull_meV_per_atom": 170, "magnetic_order": "none"}, "notes_on_the_results": {"on_the_method": {"known_error": "We have no test on bands as narrow as its holes', whose masses depend strongly on the functional, and whose real carriers often hop as small polarons."}}, "run_times": {"this_property": ["r²SCAN+rVV10 single point with band energies, 5 runs (12 atoms, 24 k-points): from 18 s (bands at 54 k-points) to 38 s (bands at 294 k-points) on 16 vCPUs, summing to 2.5 min.", "BoltzTraP2, band interpolation and Boltzmann transport (12 atoms, 5 bands, 562 irreducible k-points): 5 s on 4 vCPUs (AMD EPYC).", "Together these used 40 vCPU-minutes."]}}